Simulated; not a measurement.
{"formula": "CdGa4As4S", "space_group": "R3m", "property": "point defect", "of": {"defect": "Mg on Ga's site", "site": ["Ga", "3a", 0, 0, 0.5984]}, "method": {"name": "HSE06 supercell at one k-point, with the atoms held where r²SCAN left them after a search in PBEsol, and corrected for its size", "program": "VASP 6.6.1, with our DFT code for the band gap and the permittivities, and pydefect 0.10.1 for the correction", "known_error": "Only two deep acceptors' levels were checked, which were 0.06 and 0.13 eV deeper than measured."}, "notes": ["Only the nearest neighbours are listed, so longer bonds may be left out.", "A shallow level's depth isn't the hybrid's own, since the model takes its mass and permittivity from the study in r²SCAN."], "caution": "Some of these results are doubtful; see the notes after them.", "structure": {"cell": {"a": 4.02, "c": 49.762}, "sites": [["Cd", "3a", 0, 0, 0], ["Ga", "3a", 0, 0, 0.1997], ["Ga", "3a", 0, 0, 0.4016], ["Ga", "3a", 0, 0, 0.5984], ["Ga", "3a", 0, 0, 0.8006], ["As", "3a", 0, 0, 0.0521], ["As", "3a", 0, 0, 0.2492], ["As", "3a", 0, 0, 0.4512], ["As", "3a", 0, 0, 0.8502], ["S", "3a", 0, 0, 0.6447]], "relaxed_in": "r²SCAN", "starting_structure": "a calculated one from the Materials Project"}, "values": {"host_band_gap_eV": 1.24, "stable_charges": [0, -1], "transition_levels": [{"charges": "0/-1", "above_valence_band_eV": 0.04, "below_conduction_band_eV": 1.2, "kind": "shallow acceptor"}]}, "ground_state": {"method": "r²SCAN", "program": "our DFT code", "energy_above_hull_meV_per_atom": 7, "magnetic_order": "none"}, "notes_on_the_results": {"notes": ["Charges from +1 to −1 were calculated, in a supercell of 70 atoms whose images lie 10.6 Å apart. There, at one mean-value k-point, away from Γ, VASP relaxed eight defect structures with PBEsol, and then, with r²SCAN, the best at each charge that the defect held. A relaxation stops, often at its first step in the second functional, once it is predicted to gain under 4 meV more in the first or 8 meV in the second, and that gain is counted. One that runs out of steps may have up to 50 meV left. The size correction (after Kumagai and Oba) uses a static permittivity of 12.7 to 13.0 by axis. Of three sites it is on the one that is lowest at a charge of −1, by 0.36 and 0.63 eV in PBEsol. Its other charges were started only there, and on another site its levels may differ. Of the four sites that Ga has, only three were calculated.", "VASP then ran HSE06 on two of the defect's structures and on the perfect cell, with the atoms held. Those are the states that were stable in r²SCAN or might become so, and the hybrid hasn't tested any other charge. The valence-band top is the perfect cell's highest level, moved by r²SCAN's step from its k-point to the true top, and the gap of 1.2 eV is HSE06's by our DFT code.", "As the Fermi level rises through the gap, the defect's charge goes from 0 to −1. (0/−1) is shallow: no deeper state of its hole was found, and a hydrogen-like model with a calculated band mass of 0.44 free-electron masses binds it by roughly 0.036 eV. No positive state was found to be stable in the gap.", "Counting from the valence-band top, the study from r²SCAN's energies, in the same gap, has (0/−1) shallow, about 0.036 eV from the valence-band top by a hydrogen-like model.", "At a charge of −1, it has 1 S at 2.36 Å and 3 As at 2.54 Å, where Ga had 1 S at 2.30 Å and 3 As at 2.45 Å.", "In HSE06 some of the charge is in a band at a charge of 0, so that state is left out.", "These further numbers aren't settled. A state at a charge of 0 isn't counted, since some of the charge is in a band. If it is counted, then by HSE06's own states, at 0 and −1, (0/−1) lies 0.01 eV above the valence-band top. The energy of so spread a hole depends on the cell. At its one k-point, the perfect crystal's highest filled level lies 0.21 eV below the valence-band top, and the hole gains up to 0.08 eV by exchange with itself.", "The remaining notes are on the crystal's structure and ground state.", "At its size, the gap in r²SCAN is typically 20 to 40% too narrow, by our tests, and can be under half the real one."]}, "run_times": {"this_property": ["Our DFT code, r²SCAN single point (10 atoms, 49 k-points): 11 s on 4 vCPUs (AMD EPYC).", "Our DFT code, HSE06 single point (10 atoms, 100 k-points): 47 min on 16 vCPUs (AMD EPYC).", "Our DFT code, r²SCAN single point with band energies (10 atoms, 100 k-points, bands at 4 k-points): 13 s on 4 vCPUs (AMD EPYC).", "Our DFT code, r²SCAN DFPT Γ-point phonons, permittivity and Born charges with their ground state (10 atoms, 121 k-points, 484-point k-mesh for the density and further k-points of its own for the field's response): 3.7 min on 16 vCPUs (AMD EPYC).", "pydefect, finite-size charge corrections, 8 runs: 2 to 3 s each on 4 vCPUs, summing to 17 s.", "Its runs, timed or not, include those on the perfect crystal, and the semilocal search for the defect's structures."]}}